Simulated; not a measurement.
{"title": "Zn(C₂H₅)₂(g) → ZnC₂H₅* + C₂H₅*, at the two atoms of one dimer (bare As and bare As) on AlAs(001)-c(4×4)β", "sort": "dissociative adsorption", "process": "epitaxy on AlAs from the vapour, or its doping, pretreatment or contamination", "equation": "Zn(C₂H₅)₂(g) → ZnC₂H₅* + C₂H₅*", "surface": "AlAs(001)-c(4×4)β: blocks of three As dimers on a whole layer of As. It is clean. The site is the two atoms of one dimer (As and As), which are bare. That dimer is the middle one of its block. In the equation, * marks a group on the surface.", "molecules": ["diethylzinc"], "series": [{"series": "dissociative adsorption, as the crystal changes (reaction: Zn(C₂H₅)₂(g) → ZnC₂H₅* + C₂H₅*; face: (001)-c(4×4)β; cover of the other sites: none; at the two atoms of one dimer (bare As and bare As))", "what_changes": "the crystal", "here": "AlAs"}, {"series": "dissociative adsorption, as the reaction changes (crystal: AlAs; face: (001)-c(4×4)β; cover of the other sites: none; at the two atoms of one dimer (bare As and bare As))", "what_changes": "the reaction", "here": "Zn(C₂H₅)₂(g) → ZnC₂H₅* + C₂H₅*"}, {"series": "dissociative adsorption, as the face changes (reaction: Zn(C₂H₅)₂(g) → ZnC₂H₅* + C₂H₅*; crystal: AlAs; cover of the other sites: none)", "what_changes": "the face", "here": "(001)-c(4×4)β, at the two atoms of one dimer (bare As and bare As)"}], "method": {"slab": "The slab has 8 atomic layers, and was built at the bulk's r²SCAN+rVV10 lattice constants. Its lowest two layers are held, as is the underside's ending of H on three dangling bonds in four. The top's reconstruction and cover were chosen, and weren't tested against others. For this record DFT relaxed all but the 28 held atoms of the slab's 74 (Al₂₄As₃₈H₁₂), in a periodic cell of 11.33 by 11.33 Å at 90° (1.28 nm²) that is 27.5 Å high. Any DFT that went into making the slab beforehand, as for its lattice constants, was done in our DFT code, another plane-wave PAW code.", "dft": "Plane-wave PAW DFT in VASP 6.6.1, with a cutoff of 500 eV, a 2×2 mesh of k-points shifted from Γ by 0.5 and 0.5 of a step, Gaussian smearing of 0.02 eV and a dipole correction. Each gas is one molecule in a box, at the same cutoff. The PAW datasets are VASP's Al, As_d, C_GW_new, H_GW and Zn_GW, whose projectors are applied in real space on slabs. Structures were converged on r²SCAN+rVV10's own forces, to 0.03 eV/Å unless a doubt says otherwise, by our optimiser, in which a learned potential only chooses the next point, or for some of this step's minima by a preconditioned L-BFGS on DFT's forces alone. Each energy is then a single point from a fresh start, with its total moment held at a whole number. Where a closed shell on a slab had orbitals that polarise easily, or a narrow gap, a start with opposed moments was tried too, and a triplet if that won, if the gap was narrow or, in r²SCAN+rVV10, if one atom had filled and empty levels close together. A molecule with a small gap was tried at other total moments. Other methods began from r²SCAN+rVV10's moments, and on a slab kept an open shell's total. The lowest state is given, and that search can miss a lower one. The values in HSE06-D3(BJ), rev-vdW-DF2 and RPBE are such single points on r²SCAN+rVV10's structures, and not those methods' own minima or saddles. RPBE has no dispersion term, so can put a state that dispersion binds, as it does a large adsorbed molecule, far too high. Short launches in RPBE start each run, seed its spins, and print the charges of r²SCAN+rVV10's orbitals, which they then hold still. Their energies and forces, of which VASP can warn, aren't used.", "search": "Paths were searched with the potential PET-MAD (PET-MAD-S 1.6, learned from r²SCAN without spin), with D3(BJ) added. From 2 choices of reacting atoms it relaxed 112 poses with the bonds half made, tried to climb from 16 of them to saddles, and drove the bonds from 10 other starts, and found 5 paths, repeats included. One of the lowest paths was then tried in DFT. Each saddle has a negative curvature in DFT, and was followed down on both sides. A lower path, or another reaction altogether, may exist. Any barrier between the gas and the path's start wasn't searched for in DFT.", "zero_point_terms": "They are harmonic, from the vibrations of 17 atoms at and around the reacting bonds, with all the others held. Each is for r²SCAN+rVV10's own states, and needn't suit a method whose value is between others. None is given for a value whose free molecule isn't wholly among those atoms. DFT's are from central differences of 0.03 Å, which soften the turning of an X–H, so that a free H₂'s or HF's reads up to about 200i cm⁻¹. "}, "known_errors": ["This sort of step missed our check against measurements. Against 3 measured activation energies of hydrides' and HCl's sticking on Si(001) and Ge(001), with zero-point terms added and the lowest of our mechanisms for each, r²SCAN+rVV10 was off by 0.33 eV on average (98% of their mean size), and too low in each. On the same structures the error was 0.26 eV (77%) in HSE06-D3(BJ), 0.21 eV (62%) in rev-vdW-DF2, 0.19 eV (57%) in RPBE. An apparent activation energy of sticking is only a rough measure of the saddle's energy from the gas. These checks, and any counts of repeated searches, are from calculations in our DFT code, another code. On our DFT code's structures for 81 cases, VASP's barriers and energies differed from that code's by a mean 0.016 eV in r²SCAN+rVV10 (1.4% of their mean size), by 0.009 eV or less in HSE06-D3(BJ) and RPBE (under 1%), and by 0.031 eV in rev-vdW-DF2 (3%). In the 38 quickest of 64 cases that were repeated whole, r²SCAN+rVV10's values differed by a median 0.013 eV (1%). But three of those searches ended with another path or site, and had values up to fourfold, or 1.5 eV, apart.", "In 94 random steps of this kind, a second search with two to four times the tries found a path more than 0.1 eV lower, or one with no barrier, in 6, where barriers averaged 1.0 eV. Six slower ones hadn't ended, and neither search can find a mechanism that wasn't among its routes.", "In our DFT code, a finer k-mesh moved barriers and reaction energies by under 0.01 eV on average (under 1%), and by 0.17 eV at most.", "Energies are electronic ones, extrapolated to no smearing, with no zero-point, thermal or entropy terms and no spin–orbit coupling. They hold for this slab and coverage, and the slab's size wasn't varied for this case."], "doubts": ["Some of these results are doubtful; see the notes after them."], "reacting_bonds": {"site_and_mechanism": "ZnC₂H₅ goes to a surface As atom and C₂H₅ to the other", "bonds_to_form": ["Zn75–As6", "C76–As4"], "bonds_to_break": ["Zn75–C76"], "bonds_free_to_break_or_stay": ["As4–As6"]}, "outcome": "Two saddles were found on the path.", "values": [{"quantity": "barrier", "definition": "The energy of saddle 1 less that of the adsorbed complex. It's the path's largest rise from a minimum to a later saddle. The path itself starts 0.13 eV above the latter, and no barrier between those two was calculated.", "eV": {"r²SCAN+rVV10": 1.47, "HSE06-D3(BJ)": 1.56, "rev-vdW-DF2": 1.48, "RPBE": 1.46}, "agreement": "The slab's 3 methods with dispersion span 0.09 eV, or 6% of r²SCAN+rVV10's value.", "zero_point_term_to_add_eV": {"r²SCAN+rVV10": -0.03}}, {"quantity": "saddle's energy from the gas", "definition": "The energy of saddle 1 less that of the reactants apart. It's negative where the saddle lies below the gas's level.", "eV": {"r²SCAN+rVV10": 0.86, "HSE06-D3(BJ)": 0.82, "rev-vdW-DF2": 0.98, "RPBE": 1.87}, "agreement": "The slab's 3 methods with dispersion agree on the sign, and span 0.16 eV, or 19% of r²SCAN+rVV10's value. RPBE, without dispersion, has the same sign as r²SCAN+rVV10."}, {"quantity": "reverse barrier", "definition": "The energy of saddle 1 less that of the path's end. It's the largest such rise on the way back from the path's end.", "eV": {"r²SCAN+rVV10": 2.48, "HSE06-D3(BJ)": 2.68, "rev-vdW-DF2": 2.29, "RPBE": 2.15}, "agreement": "The slab's 3 methods with dispersion span 0.39 eV, or 16% of r²SCAN+rVV10's value.", "zero_point_term_to_add_eV": {"r²SCAN+rVV10": -0.04}}, {"quantity": "largest rise", "definition": "Each method's own largest rise from one state to a later one, between the reactants and the products, among the states that it calculated. In r²SCAN+rVV10 it's from the adsorbed complex to saddle 1.", "eV": {"r²SCAN+rVV10": 1.47, "HSE06-D3(BJ)": 1.56, "rev-vdW-DF2": 1.48, "RPBE": 1.87}, "agreement": "The slab's 3 methods with dispersion span 0.09 eV, or 6% of r²SCAN+rVV10's value.", "zero_point_term_to_add_eV": {"r²SCAN+rVV10": -0.03}}, {"quantity": "adsorption energy", "definition": "The energy of the adsorbed complex less that of the reactants apart. It's negative where the gas binds, before it reacts. Only places near the reacting sites were searched.", "eV": {"r²SCAN+rVV10": -0.61, "HSE06-D3(BJ)": -0.74, "rev-vdW-DF2": -0.5, "RPBE": 0.41}, "agreement": "The slab's 3 methods with dispersion agree on the sign, and span 0.24 eV, or 39% of r²SCAN+rVV10's value. RPBE, without dispersion, has the opposite sign to r²SCAN+rVV10."}, {"quantity": "reaction energy", "definition": "The energy of the path's end less that of the reactants apart. It's negative where the step releases energy. The product is the minimum in which this path ends, and may not be the lowest.", "eV": {"r²SCAN+rVV10": -1.63, "HSE06-D3(BJ)": -1.86, "rev-vdW-DF2": -1.31, "RPBE": -0.27}, "agreement": "The slab's 3 methods with dispersion agree on the sign, and span 0.55 eV, or 34% of r²SCAN+rVV10's value. RPBE, without dispersion, has the same sign as r²SCAN+rVV10."}], "rate_constants": {"about": "log₁₀ of rates in s⁻¹ over one saddle at one site, by harmonic transition-state theory. Each takes its method's energies, and r²SCAN+rVV10's quantum vibrations of the atoms that the zero-point terms cover, with those under 50 cm⁻¹ raised to that. The spread is that of the methods with dispersion. It isn't the whole error, since tunnelling, other paths, anharmonic motion and the other atoms' entropy are left out. None is given where a barrier is too low for the theory, or from a molecule that the method binds by under 3kT. They haven't been checked against measurements, and aren't rates of growth or etching.", "tables": [{"of": "From the adsorbed complex over saddle 1. The molecule can desorb instead, so this doesn't rank gases by how readily they react.", "rates": [{"celsius": 400, "log10_per_second": {"r²SCAN+rVV10": 1.8, "HSE06-D3(BJ)": 1.2, "rev-vdW-DF2": 1.7, "RPBE": null}, "spread_in_decades": 0.6}, {"celsius": 550, "log10_per_second": {"r²SCAN+rVV10": 3.8, "HSE06-D3(BJ)": 3.3, "rev-vdW-DF2": 3.7, "RPBE": null}, "spread_in_decades": 0.5}, {"celsius": 700, "log10_per_second": {"r²SCAN+rVV10": 5.2, "HSE06-D3(BJ)": 4.7, "rev-vdW-DF2": 5.1, "RPBE": null}, "spread_in_decades": 0.5}]}, {"of": "Backwards from the path's end over saddle 1.", "rates": [{"celsius": 400, "log10_per_second": {"r²SCAN+rVV10": -6.0, "HSE06-D3(BJ)": -7.4, "rev-vdW-DF2": -4.6, "RPBE": -3.5}, "spread_in_decades": 2.8}, {"celsius": 550, "log10_per_second": {"r²SCAN+rVV10": -2.6, "HSE06-D3(BJ)": -3.8, "rev-vdW-DF2": -1.5, "RPBE": -0.6}, "spread_in_decades": 2.3}, {"celsius": 700, "log10_per_second": {"r²SCAN+rVV10": -0.3, "HSE06-D3(BJ)": -1.3, "rev-vdW-DF2": 0.7, "RPBE": 1.4}, "spread_in_decades": 2.0}]}]}, "notes": ["Where two minima follow each other on the path, the saddle between them wasn't located. They can differ in conformation or in bonding.", "HSE06-D3(BJ) gave no energy for saddle 2. Its calculation crashed, or ran out of time or memory.", "HSE06-D3(BJ)'s exact exchange is on VASP's coarser grid (PRECFOCK = Fast). "], "states": {"about": "All of these are r²SCAN+rVV10's, unless a key names another method. An atom's number is its place in the cell, and a bonded neighbour is any atom within about 1.3 times the sum of the covalent radii, which at a saddle can be a mere contact. Energies count from the surface before the step, with any arriving gas far away. An imaginary wavenumber is from DFT's curvature along a direction that the optimiser's model gave, so its size is roughly a lower limit. A slab's gap and edges are those of the whole thin slab at its k-points, surface states and underside included, so they aren't the material's own. Those points omit Γ, so they can overstate even the slab's gap, and serve only to compare states. Where a molecule has no bound empty level, its LUMO is a state of its box. The dipole is the whole cell's, and is positive where its positive end is on top. Bader's charges are left out where their basins were doubtful, and on a slab with covalent bonds between like atoms, where their signs can mislead. Hirshfeld's are on another scale, and are usually several times smaller. ", "in_order": [{"state": "the surface before the step", "is": "a minimum", "lengths_Å": {"As4–As6": 2.57}, "bonded_neighbours_Å": {"As4": "As10 2.50, As11 2.50, As6 2.57", "As6": "As14 2.50, As12 2.50, As4 2.57"}, "hirshfeld_charges_e": {"As4": 0.07, "As6": 0.07}, "gap_eV": {"r²SCAN+rVV10": 1.18, "HSE06-D3(BJ)": 1.64}, "band_edges_from_the_vacuum_eV": {"r²SCAN+rVV10": {"highest_filled": -5.33, "lowest_empty": -4.15}, "HSE06-D3(BJ)": {"highest_filled": -5.55, "lowest_empty": -3.91}}, "dipole_e_Å": -0.37}, {"state": "the arriving gas", "is": "a molecule of ZnC₄H₁₀", "lengths_Å": {"Zn75–C76": 1.93}, "bonded_neighbours_Å": {"Zn75": "C76 1.93, C83 1.93", "C76": "H81 1.10, H82 1.10, C77 1.53, Zn75 1.93"}, "hirshfeld_charges_e": {"Zn75": 0.42, "C76": -0.2}, "homo_lumo_gap_eV": {"r²SCAN+rVV10": 5.1, "HSE06-D3(BJ)": 5.47}}, {"state": "the adsorbed complex", "is": "a minimum off the path, the lowest that was found with the gas whole, which may lie at another site", "energy_eV": -0.61, "lengths_Å": {"Zn75–C76": 1.94, "Zn75–As6": 3.1, "H82–As13": 3.05}, "bonded_neighbours_Å": {"As6": "As14 2.50, As12 2.50, As4 2.59", "As13": "Al21 2.45, Al15 2.45, As5 2.47", "Zn75": "C83 1.94, C76 1.94", "C76": "H82 1.10, H81 1.10, C77 1.53, Zn75 1.94", "H82": "C76 1.10"}, "hirshfeld_charges_e": {"As6": 0.08, "As13": -0.14, "Zn75": 0.37, "C76": -0.21, "H82": -0.02}, "gap_eV": {"r²SCAN+rVV10": 1.14, "HSE06-D3(BJ)": 1.6}, "dipole_e_Å": -0.32}, {"state": "the path's start", "is": "a minimum", "energy_eV": -0.48, "lengths_Å": {"Zn75–As6": 3.48, "C76–As4": 3.72, "Zn75–C76": 1.94, "As4–As6": 2.58}}, {"state": "saddle 1", "is": "a saddle", "energy_eV": 0.86, "lengths_Å": {"Zn75–As6": 2.42, "C76–As4": 2.34, "Zn75–C76": 2.35, "As4–As6": 2.53}, "angles_deg": {"C76–Zn75–As6": 92, "As4–As6–Zn75": 68, "Zn75–C76–As4": 72, "As6–As4–C76": 89}, "bonded_neighbours_Å": {"As4": "C76 2.34, As6 2.53, As11 2.56, As10 2.92, Zn75 2.77", "As6": "Zn75 2.42, As14 2.49, As12 2.50, As4 2.53", "Zn75": "C83 1.95, C76 2.35, As6 2.42, As4 2.77", "C76": "H81 1.10, H82 1.10, C77 1.54, As4 2.34, Zn75 2.35"}, "hirshfeld_charges_e": {"As4": 0.14, "As6": 0.03, "Zn75": 0.36, "C76": -0.16}, "gap_eV": {"r²SCAN+rVV10": 0.86, "HSE06-D3(BJ)": 1.31}, "dipole_e_Å": 0.19}, {"state": "intermediate 1", "is": "a minimum", "energy_eV": -1.44, "lengths_Å": {"Zn75–As6": 4.96, "C76–As4": 2.01, "Zn75–C76": 6.75, "As4–As6": 2.52}, "bonded_neighbours_Å": {"As4": "C76 2.01, As6 2.52, As11 2.55", "As6": "As14 2.48, As4 2.52, As12 2.53", "Zn75": "C83 1.96, As8 2.45, As13 2.51", "C76": "H81 1.09, H82 1.09, C77 1.52, As4 2.01"}, "hirshfeld_charges_e": {"As4": 0.14, "As6": 0.07, "Zn75": 0.28, "C76": -0.13}, "gap_eV": {"r²SCAN+rVV10": 1.2, "HSE06-D3(BJ)": 1.66}, "dipole_e_Å": -0.11, "other_bonds_since_the_reactants": "As8–Zn75 and As13–Zn75 formed, and As4–As10 parted"}, {"state": "intermediate 2", "is": "a minimum", "energy_eV": -1.43, "lengths_Å": {"Zn75–As6": 4.66, "C76–As4": 2.01, "Zn75–C76": 6.81, "As4–As6": 2.53}, "other_bonds_since_the_reactants": "As8–Zn75 and As13–Zn75 formed, and As4–As10 parted"}, {"state": "saddle 2", "is": "a saddle", "energy_eV": -0.46, "lengths_Å": {"Zn75–As6": 4.57, "C76–As4": 2.0, "Zn75–C76": 7.23, "As4–As6": 3.52}, "angles_deg": {"C76–Zn75–As6": 97, "As4–As6–Zn75": 170, "Zn75–C76–As4": 97, "As6–As4–C76": 67}, "bonded_neighbours_Å": {"As4": "C76 2.00, As11 2.45, As10 2.88", "As6": "As12 2.45, As14 2.46", "Zn75": "C83 1.96, As8 2.47, As13 2.52", "C76": "H81 1.09, H82 1.10, C77 1.52, As4 2.00"}, "hirshfeld_charges_e": {"As4": 0.15, "As6": -0.01, "Zn75": 0.29, "C76": -0.12}, "gap_eV": {"r²SCAN+rVV10": 0.71}, "dipole_e_Å": -0.18, "other_bonds_since_the_reactants": "As8–Zn75 and As13–Zn75 formed"}, {"state": "the path's end", "is": "a minimum", "energy_eV": -1.63, "lengths_Å": {"Zn75–As6": 2.61, "C76–As4": 1.98, "Zn75–C76": 6.16, "As4–As6": 5.1}, "bonded_neighbours_Å": {"As4": "C76 1.98, As11 2.51, As10 2.53", "As6": "As14 2.48, As12 2.48, Zn75 2.61", "Zn75": "C83 1.98, As8 2.59, As6 2.61, As13 2.64", "C76": "H81 1.09, H82 1.10, C77 1.52, As4 1.98"}, "hirshfeld_charges_e": {"As4": 0.16, "As6": -0.01, "Zn75": 0.22, "C76": -0.12}, "gap_eV": {"r²SCAN+rVV10": 1.19, "HSE06-D3(BJ)": 1.67}, "dipole_e_Å": -0.27, "other_bonds_since_the_reactants": "As8–Zn75 and As13–Zn75 formed"}]}, "structures": {"about": "Positions in Å of the reacting groups and the atoms that hold them, with the vacuum along +z. The slab is periodic in its plane, so two bonded atoms may be printed a cell apart. The minima and saddles are r²SCAN+rVV10's.", "the path's start": "As4 6.21 6.21 16.71; As6 8.05 8.02 16.73; As8 10.04 12.86 15.68; As10 7.19 4.40 15.29; As11 4.40 7.20 15.29; As12 9.84 7.06 15.27; As13 12.86 10.04 15.69; As14 7.07 9.84 15.30; Zn75 6.77 6.73 19.70; C76 5.88 8.46 19.66; C77 6.62 9.58 20.39; H78 6.09 10.54 20.32; H79 6.76 9.35 21.45; H80 7.62 9.74 19.97; H81 5.72 8.75 18.61; H82 4.87 8.34 20.06; C83 7.66 5.03 19.92; C84 6.76 3.81 19.73; H85 7.31 2.87 19.84; H86 5.94 3.79 20.45; H87 6.30 3.79 18.73; H88 8.52 4.99 19.23; H89 8.10 5.02 20.93", "saddle 1": "As4 6.22 6.54 17.11; As6 8.08 8.17 16.56; As8 10.08 12.83 15.69; As10 7.10 4.39 15.35; As11 4.39 7.29 15.49; As12 9.84 7.02 15.21; As13 12.77 10.14 15.65; As14 7.01 10.00 15.26; Zn75 8.08 7.54 18.90; C76 5.75 7.78 19.04; C77 6.17 9.11 19.69; H78 5.41 9.43 20.41; H79 7.11 9.05 20.26; H80 6.28 9.91 18.96; H81 4.72 7.89 18.67; H82 5.72 6.96 19.76; C83 8.95 6.54 20.33; C84 8.24 5.23 20.65; H85 8.77 4.68 21.45; H86 7.21 5.38 21.00; H87 8.19 4.56 19.78; H88 9.98 6.36 20.00; H89 8.99 7.19 21.21", "saddle 2": "As4 5.43 5.91 17.03; As6 8.15 8.12 16.79; As8 10.05 12.86 15.49; As10 7.22 4.33 15.43; As11 4.24 7.29 15.39; As12 9.84 7.10 15.32; As13 12.84 10.09 15.48; As14 7.10 9.82 15.36; Zn75 11.33 11.40 17.02; C76 5.60 7.12 18.62; C77 6.58 6.50 19.60; H78 6.60 7.07 20.53; H79 6.31 5.47 19.84; H80 7.60 6.50 19.19; H81 5.87 8.15 18.35; H82 4.58 7.13 19.03; C83 11.26 11.01 18.94; C84 11.37 9.52 19.23; H85 11.33 9.31 20.31; H86 10.56 8.95 18.76; H87 12.32 9.10 18.87; H88 12.08 11.57 19.43; H89 10.33 11.42 19.34", "the path's end": "As4 5.35 5.42 16.81; As6 8.99 8.99 16.77; As8 9.98 12.86 15.51; As10 7.12 4.34 15.36; As11 4.30 7.13 15.31; As12 9.91 7.17 15.36; As13 12.86 9.99 15.55; As14 7.18 9.90 15.35; Zn75 10.80 10.87 16.95; C76 6.38 6.69 17.93; C77 7.22 6.00 18.98; H78 7.66 6.73 19.65; H79 6.64 5.29 19.57; H80 8.05 5.44 18.52; H81 6.98 7.35 17.30; H82 5.59 7.30 18.39; C83 11.16 11.12 18.89; C84 11.76 9.88 19.55; H85 11.98 10.04 20.61; H86 11.08 9.02 19.49; H87 12.70 9.58 19.07; H88 11.84 11.98 18.97; H89 10.22 11.41 19.38"}, "notes_on_the_results": {"doubts": ["By intermediate 1, As4–As10 parted too. The equation doesn't show that, and the energies include it."]}, "run_times": ["relaxations with the learned potential PET-MAD and D3(BJ) (74 atoms): 29 s on 8 vCPUs (AMD EPYC).", "search for the step's paths with the learned potential PET-MAD and D3(BJ) (89 atoms): 1,820 s on 16 vCPUs (Intel Xeon).", "r²SCAN+rVV10 relaxation in VASP, with the learned potential PET-MAD choosing the steps, 4 runs (74 to 89 atoms): 876 to 5,205 s each on 32 vCPUs (AMD EPYC, Intel Xeon).", "r²SCAN+rVV10 single point in VASP, after a rough start in RPBE, 13 runs (74 to 89 atoms): 1,529 to 5,572 s each on 32 vCPUs (AMD EPYC, Intel Xeon).", "r²SCAN+rVV10 relaxation of a molecule in VASP, with the learned potential PET-MAD choosing the steps, 2 runs (15 atoms): 223 to 4,083 s each on 8 vCPUs (AMD EPYC).", "r²SCAN+rVV10 single point of a molecule in VASP, after a rough start in RPBE (15 atoms): 162 s on 8 vCPUs (AMD EPYC).", "r²SCAN+rVV10 search for saddles and their ends in VASP, with the learned potential PET-MAD choosing the steps (89 atoms): 65,400 s on 32 vCPUs (AMD EPYC).", "rev-vdW-DF2 single point of a molecule in VASP, after a rough start in RPBE (15 atoms): 94 s on 8 vCPUs (AMD EPYC).", "RPBE single point of a molecule in VASP, after a rough start in RPBE (15 atoms): 50 s on 8 vCPUs (Intel Xeon).", "HSE06-D3(BJ) single point of a molecule in VASP, after a rough start in RPBE (15 atoms): 84 s on 8 vCPUs (AMD EPYC).", "rev-vdW-DF2 single point in VASP, after a rough start in RPBE, 6 runs (74 to 89 atoms): 864 to 1,577 s each on 32 vCPUs (AMD EPYC, Intel Xeon).", "RPBE single point in VASP, after a rough start in RPBE, 6 runs (74 to 89 atoms): 649 to 1,208 s each on 32 vCPUs (AMD EPYC, Intel Xeon).", "HSE06-D3(BJ) single point in VASP, after a rough start in RPBE, 5 runs (74 to 89 atoms): 9,702 to 26,681 s each on 32 vCPUs (AMD EPYC, Intel Xeon).", "a single point in VASP, with no result as it passed its time limit, 2 runs: 54,004 s each on 32 vCPUs (AMD EPYC, Intel Xeon).", "r²SCAN+rVV10 force constants by finite differences in VASP, 6 runs (74 to 89 atoms): 5,051 to 26,360 s each on 32 vCPUs (AMD EPYC, Intel Xeon).", "r²SCAN+rVV10 force constants by finite differences in VASP (15 atoms): 4,664 s on 8 vCPUs (AMD EPYC).", "search for the lowest product with the learned potential PET-MAD and D3(BJ) (89 atoms): 416 s on 16 vCPUs (AMD EPYC 9755).", "r²SCAN+rVV10 relaxation in VASP, by a preconditioned L-BFGS, 3 runs (89 atoms): 6,412 to 9,781 s each on 32 vCPUs (AMD EPYC, Intel Xeon)."]}